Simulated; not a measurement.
{"formula": "Ba2RuPdGa6", "space_group": "R-3m", "property": "Bader charges", "method": {"name": "r²SCAN, with Bader's analysis of the density", "program": "our DFT code", "known_error": "In our tests on over 100 crystals, our DFT code's and VASP's mean charges of an element differed by 0.01 e in the median, and by about 0.3 e at most, in perchlorates, where our DFT code's match a calculation with all the electrons."}, "notes": ["A Bader charge is not an oxidation state: in a salt it's usually smaller, and in an alloy it also counts how the atoms share the space.", "Our own script averages the atoms' charges, and gives any maximum of the density on a bond between two like atoms of a non-metal or metalloid to those atoms.", "Electrons between the atoms, as in an electride, count as an atom's unless the density has a maximum there."], "structure": {"cell": {"a": 6.612, "c": 17.692}, "sites": [["Ba", "6c", 0, 0, 0.2104], ["Ru", "3a", 0, 0, 0], ["Pd", "3b", 0, 0, 0.5], ["Ga", "18h", 0.1374, 0.8626, 0.6127]], "relaxed_in": "r²SCAN", "starting_structure": "a calculated one from the Alexandria database"}, "values": {"mean_charges_e": {"Ba": 1.21, "Ru": -0.94, "Pd": -0.99, "Ga": -0.08}, "mean_basin_volumes_Å3": {"Ba": 27.7, "Ru": 22.2, "Pd": 24.1, "Ga": 20.3}}, "ground_state": {"method": "r²SCAN", "program": "our DFT code", "energy_above_hull_meV_per_atom": 50, "magnetic_order": "none"}, "run_times": {"this_property": ["Our DFT code, r²SCAN single point with Bader charges (10 atoms, 432 k-points): 28 s on 4 vCPUs (AMD EPYC)."]}}